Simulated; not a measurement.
{"material": "Ta₂Co on InGaP₂(001)", "family": "metallic compounds on III–V and II–VI semiconductors", "design": {"semiconductor": "InGaP2", "face": "(001)", "contact": "Ta2Co"}, "name": "Ta₂Co on InGaP₂(001)", "semiconductor": "InGaP2", "semiconductor_face": "(001)", "contact": "Ta2Co", "contact_structure": "relaxed from COD 1524529", "contact_space_group": "I4/mcm", "spin": "none, so any magnetic order is left out", "terminating_element": null, "segregated_element": null, "method": "Periodic cells of alternating semiconductor and contact, each with two interfaces and its own orientation of the contact, which takes the strain. The learned potential PET-MAD chose each cell's endings and arrangement. Our DFT code then relaxed all but the semiconductor's middle in r²SCAN (PAW, 480 eV). A barrier joins r²SCAN's Fermi level to the bulk's HSE06 band edges through the electrostatic potential in that middle, with spin–orbit coupling in the valence edge. It and the interface energy are means of the cell's two interfaces. The interface energy is against the bulk semiconductor and the strained contact, whose strain energy is the learned potential's, at the chemical potentials given, which are in the middle of any range that is left free, and against the pure element for any added atoms. That with no reservoir has each cell at the potentials that favour it least, of those that the two crystals allow with the difference between the two mixed elements held as given. A relaxation has settled once its forces are under 0.12 eV/Å and the next step promises under 0.03 eV, or once they are under 0.35 eV/Å and two steps have gained under 0.03 eV.", "check_against_measurements": {"summary": "This method failed its comparison with measurements on such contacts. Against 47 published barriers of cleanly laid contacts on III–V crystals, nearly all pure metals and two on an antimony-covered face, it was 0.30 eV off (root mean square), and 0.19 eV too low on average. The difference between two contacts on one crystal was 0.22 eV off, which is worse than the 0.17 eV of predicting none, though the difference between two semiconductors under one metal did beat that. These compounds, the ordered alloys and interface energies are unchecked. So these values are this method's, and aren't known to be a real contact's.", "properties": {}}, "notes": ["every interface is clean and at 0 K; the search lets the outer 3 to 4 Å of each crystal mix, which for a reactive metal can take up most or all of the contact, as that may be only 11 Å thick", "the search is short and can miss the lowest arrangement, and the barriers have no image lowering or band bending", "the k-mesh is shifted to leave out the zone's centre, so states at a band's very edge aren't sampled; a negative barrier means that the Fermi level lies in the band, and its size is rough", "VASP supplied the band edges' small steps from the k-mesh to the true extrema, and the spin–orbit shift", "the two mixed elements' chemical potentials differ as the energies of formation of InP and GaP do, or as nearly as the contact allows", "InGaP₂ is an ordered crystal, which stands for the alloy with equal parts"], "caution": "Some of these results are doubtful; see the notes after them.", "electron_barrier_eV": 0.87, "hole_barrier_eV": 0.87, "hse06_band_gap_eV": 1.73, "interface_energy_J_per_m2": 0.27, "interface_energy_with_no_reservoir_J_per_m2": 0.62, "values_are": "means over the cells", "cells_without_a_result": 0, "barrier_standard_error_eV": 0.11, "barrier_standard_error_is": "from the difference between a cell's two interfaces", "chemical_potentials_against_the_elements_eV": {"In": -0.35, "Ga": -0.64, "P": -0.35, "Ta": -0.14, "Co": -0.28}, "cells": [{"contact_face": "(101)", "contact_strains_percent": [2.0, -1.3], "area_angstrom2": 96.1, "formula": "Co32Ga24In24P56Ta64", "electron_barrier_eV": 0.9, "hole_barrier_eV": 0.84, "interface_energy_J_per_m2": 0.25, "rough_electron_barriers_at_the_semiconductors_upper_and_lower_faces_from_the_field_in_its_middle_eV": [0.77, 1.03], "k_mesh": [4, 2, 1], "largest_force_eV_per_angstrom": 0.042, "relaxation_settled": true, "thickest_mixed_layer_angstrom": 0.0, "contact_atoms": 96, "contact_atoms_over_3.6_angstrom_from_the_semiconductors": 64, "structure_from_the_learned_potential": {"lattice_angstrom": [[8.004, 0.0, 0.0], [0.0, 12.006, 0.0], [0.053, 1.487, 39.422]], "species": ["Ta", "Ta", "Ta", "Ta", "Co", "Co", "Co", "Co", "Ta", "Ta", "Ta", "Ta", "Ta", "Ta", "Ta", "Ta", "Co", "Co", "Co", "Co", "Ta", "Ta", "Ta", "Ta", "P", "P", "P", "P", "P", "P", "P", "In", "In", "In", "In", "In", "In", "P", "P", "P", "P", "P", "P", "Ga", "Ga", "Ga", "Ga", "Ga", "Ga", "P", "P", "P", "P", "P", "P", "In", "In", "In", "In", "In", "In", "P", "P", "P", "P", "P", "P", "Ga", "Ga", "Ga", "Ga", "Ga", "Ga", "P", "P", "P", "P", "P", "P", "In", "In", "In", "In", "In", "In", "P", "P", "P", "P", "P", "P", "Ga", "Ga", "Ga", "Ga", "Ga", "Ga", "P", "P", "P", "P", "P", "P", "In", "In", "In", "In", "In", "In", "P", "P", "P", "P", "P", "P", "Ga", "Ga", "Ga", "Ga", "Ga", "Ga", "P", "P", "P", "P", "P", "P", "P", "Ta", "Ta", "Ta", "Ta", "Co", "Co", "Co", "Co", "Ta", "Ta", "Ta", "Ta", "Ta", "Ta", "Ta", "Ta", "Co", "Co", "Co", "Co", "Ta", "Ta", "Ta", "Ta", "Ta", "Ta", "Ta", "Ta", "Co", "Co", "Co", "Co", "Ta", "Ta", "Ta", "Ta", "Ta", "Ta", "Ta", "Ta", "Co", "Co", "Co", "Co", "Ta", "Ta", "Ta", "Ta", "Ta", "Ta", "Ta", "Ta", "Co", "Co", "Co", "Co", "Ta", "Ta", "Ta", "Ta", "Ta", "Ta", "Ta", "Ta", "Co", "Co", "Co", "Co", "Ta", "Ta", "Ta", "Ta"], "cartesian_positions_angstrom": [[0.885, 9.671, -15.24], [4.882, 6.697, -15.196], [0.914, 3.701, -15.184], [4.915, 0.699, -15.172], [6.514, 2.752, -14.874], [2.481, 11.724, -14.85], [2.466, 5.713, -14.834], [6.45, 8.734, -14.843], [0.026, 6.691, -14.717], [4.026, 9.671, -14.709], [0.023, 0.675, -14.698], [4.038, 3.676, -14.68], [2.441, 7.672, -13.297], [6.422, 4.836, -13.286], [6.486, 10.73, -13.289], [2.489, 1.713, -13.275], [0.191, 2.666, -12.952], [0.09, 8.769, -12.958], [4.097, 5.758, -12.89], [4.104, 11.633, -12.887], [1.626, 10.71, -12.677], [5.754, 1.87, -12.617], [5.706, 7.764, -12.594], [1.653, 4.673, -12.517], [0.114, 6.707, -12.215], [3.884, 9.463, -12.232], [8.001, 0.557, -12.197], [4.008, 3.642, -12.178], [7.174, 3.715, -11.265], [2.944, 0.3, -11.076], [5.197, 11.977, -11.006], [1.971, 2.652, -10.087], [6.065, 9.54, -10.079], [5.906, 6.28, -10.052], [1.982, 5.774, -9.876], [2.017, 9.997, -9.843], [5.996, 2.111, -9.56], [7.958, 9.97, -8.365], [7.922, 6.029, -8.383], [4.078, 9.934, -8.364], [3.997, 6.007, -8.329], [0.144, 1.962, -8.322], [3.875, 2.12, -8.274], [0.032, -0.035, -7.025], [-0.001, 4.019, -7.052], [-0.012, 7.984, -7.028], [4.004, 11.999, -7.086], [4.004, 4.052, -6.952], [3.985, 8.003, -7.006], [6.007, 0.005, -5.749], [6.026, 4.007, -5.705], [5.996, 8.001, -5.709], [2.032, 11.986, -5.724], [1.979, 4.02, -5.702], [1.983, 7.998, -5.711], [6.003, 10.005, -4.164], [6.003, 2.001, -4.164], [6.003, 6.003, -4.164], [2.001, 10.005, -4.164], [2.001, 2.001, -4.164], [2.001, 6.003, -4.164], [8.004, 10.005, -2.616], [0.0, 2.001, -2.616], [0.0, 6.003, -2.616], [4.002, 10.005, -2.616], [4.002, 2.001, -2.616], [4.002, 6.003, -2.616], [0.0, 0.0, -1.308], [0.0, 4.002, -1.308], [0.0, 8.004, -1.308], [4.002, 12.006, -1.308], [4.002, 4.002, -1.308], [4.002, 8.004, -1.308], [6.003, 0.0, 0.0], [6.003, 4.002, 0.0], [6.003, 8.004, 0.0], [2.001, 12.006, 0.0], [2.001, 4.002, 0.0], [2.001, 8.004, 0.0], [6.003, 10.005, 1.549], [6.003, 2.001, 1.549], [6.003, 6.003, 1.549], [2.001, 10.005, 1.549], [2.001, 2.001, 1.549], [2.001, 6.003, 1.549], [8.004, 10.005, 3.098], [0.0, 2.001, 3.098], [0.0, 6.003, 3.098], [4.002, 10.005, 3.098], [4.002, 2.001, 3.098], [4.002, 6.003, 3.098], [0.0, 0.0, 4.406], [0.0, 4.002, 4.406], [0.0, 8.004, 4.406], [4.002, 12.006, 4.406], [4.002, 4.002, 4.406], [4.002, 8.004, 4.406], [6.002, -0.007, 5.729], [6.004, 4.018, 5.721], [6.0, 7.979, 5.737], [1.996, 12.002, 5.676], [2.0, 4.032, 5.733], [2.016, 7.967, 5.714], [1.993, 1.99, 7.209], [1.938, 10.002, 7.2], [5.93, 2.021, 7.252], [6.046, 9.986, 7.279], [6.061, 5.987, 7.318], [2.069, 6.015, 7.335], [3.95, 10.191, 8.704], [7.979, 1.807, 8.713], [0.038, 9.706, 8.826], [3.926, 2.182, 8.848], [4.076, 6.095, 8.924], [0.061, 5.937, 8.938], [0.092, 3.806, 9.949], [7.898, 11.762, 9.965], [3.947, 8.25, 10.065], [3.873, 0.15, 10.044], [4.106, 4.147, 10.348], [7.944, 7.752, 10.629], [6.188, 3.403, 11.225], [5.884, 9.226, 11.302], [1.834, 0.235, 11.318], [1.296, 3.422, 12.08], [5.222, 0.282, 12.092], [1.292, 9.324, 12.207], [5.128, 6.348, 12.236], [7.548, 11.178, 12.594], [7.466, 5.221, 12.637], [3.46, 2.167, 12.666], [3.553, 8.255, 12.691], [4.904, 4.234, 12.819], [1.014, 7.22, 12.88], [1.005, 1.365, 12.986], [5.03, 10.283, 13.046], [2.647, 5.287, 13.308], [6.679, 2.162, 13.307], [6.709, 8.16, 13.372], [2.701, 11.179, 13.39], [1.082, 3.298, 14.668], [5.109, 0.262, 14.699], [1.103, 9.274, 14.731], [5.096, 6.253, 14.73], [6.659, 4.215, 14.798], [2.682, 1.248, 14.85], [2.65, 7.216, 14.879], [6.685, 10.212, 14.89], [0.244, 0.252, 15.21], [4.237, 3.282, 15.206], [0.242, 6.253, 15.236], [4.255, 9.251, 15.29], [6.644, 2.2, 16.471], [2.644, 11.212, 16.499], [6.664, 8.192, 16.505], [2.649, 5.202, 16.48], [0.207, 4.215, 16.824], [4.218, 1.229, 16.835], [0.219, 10.234, 16.867], [4.212, 7.219, 16.871], [5.813, 5.166, 17.198], [1.809, 2.181, 17.175], [5.814, 11.18, 17.203], [1.806, 8.175, 17.218], [4.217, 3.238, 18.403], [0.221, 0.245, 18.413], [4.218, 9.246, 18.426], [0.21, 6.234, 18.411], [5.796, 7.223, 18.77], [1.793, 4.222, 18.75], [5.801, 1.228, 18.753], [1.797, 10.235, 18.771], [3.377, 6.23, 19.104], [7.381, 3.234, 19.088], [3.383, 0.242, 19.1], [7.381, 9.238, 19.111], [5.808, 5.192, 20.334], [1.807, 2.201, 20.336], [5.806, 11.206, 20.337], [1.802, 8.194, 20.336], [7.385, 7.203, 20.685], [3.385, 4.205, 20.683], [7.388, 1.21, 20.677], [3.383, 10.211, 20.683], [4.959, 8.189, 21.028], [0.965, 5.187, 21.016], [4.965, 2.191, 21.018], [0.961, 11.194, 21.024], [3.375, 6.251, 22.244], [7.375, 3.25, 22.23], [3.372, 0.255, 22.23], [7.367, 9.261, 22.225], [4.968, 10.211, 22.586], [0.968, 7.193, 22.588], [4.977, 4.203, 22.598], [0.975, 1.21, 22.588], [2.536, 9.221, 22.945], [6.532, 6.241, 22.952], [2.553, 3.23, 22.968], [6.533, 0.238, 22.956]]}, "structure_relaxed_in_r2scan": {"lattice_angstrom": [[8.004, 0.0, 0.0], [0.0, 12.006, 0.0], [0.12, 1.475, 39.427]], "species": ["Ta", "Ta", "Ta", "Ta", "Co", "Co", "Co", "Co", "Ta", "Ta", "Ta", "Ta", "Ta", "Ta", "Ta", "Ta", "Co", "Co", "Co", "Co", "Ta", "Ta", "Ta", "Ta", "P", "P", "P", "P", "P", "P", "P", "In", "In", "In", "In", "In", "In", "P", "P", "P", "P", "P", "P", "Ga", "Ga", "Ga", "Ga", "Ga", "Ga", "P", "P", "P", "P", "P", "P", "In", "In", "In", "In", "In", "In", "P", "P", "P", "P", "P", "P", "Ga", "Ga", "Ga", "Ga", "Ga", "Ga", "P", "P", "P", "P", "P", "P", "In", "In", "In", "In", "In", "In", "P", "P", "P", "P", "P", "P", "Ga", "Ga", "Ga", "Ga", "Ga", "Ga", "P", "P", "P", "P", "P", "P", "In", "In", "In", "In", "In", "In", "P", "P", "P", "P", "P", "P", "Ga", "Ga", "Ga", "Ga", "Ga", "Ga", "P", "P", "P", "P", "P", "P", "P", "Ta", "Ta", "Ta", "Ta", "Co", "Co", "Co", "Co", "Ta", "Ta", "Ta", "Ta", "Ta", "Ta", "Ta", "Ta", "Co", "Co", "Co", "Co", "Ta", "Ta", "Ta", "Ta", "Ta", "Ta", "Ta", "Ta", "Co", "Co", "Co", "Co", "Ta", "Ta", "Ta", "Ta", "Ta", "Ta", "Ta", "Ta", "Co", "Co", "Co", "Co", "Ta", "Ta", "Ta", "Ta", "Ta", "Ta", "Ta", "Ta", "Co", "Co", "Co", "Co", "Ta", "Ta", "Ta", "Ta", "Ta", "Ta", "Ta", "Ta", "Co", "Co", "Co", "Co", "Ta", "Ta", "Ta", "Ta"], "cartesian_positions_angstrom": [[0.884, 9.688, -15.229], [4.875, 6.706, -15.172], [0.888, 3.716, -15.174], [4.899, 0.712, -15.155], [6.484, 2.76, -14.843], [2.468, 11.742, -14.84], [2.457, 5.73, -14.805], [6.457, 8.754, -14.838], [0.032, 6.708, -14.672], [4.059, 9.705, -14.686], [0.027, 0.688, -14.665], [4.03, 3.694, -14.64], [2.459, 7.703, -13.283], [6.437, 4.864, -13.254], [6.487, 10.752, -13.212], [2.461, 1.742, -13.186], [0.158, 2.677, -12.915], [0.095, 8.789, -12.95], [4.075, 5.79, -12.852], [4.091, 11.659, -12.867], [1.612, 10.728, -12.664], [5.702, 1.928, -12.603], [5.68, 7.768, -12.564], [1.587, 4.722, -12.51], [0.077, 6.736, -12.178], [3.901, 9.495, -12.222], [8.012, 0.581, -12.174], [3.963, 3.695, -12.15], [7.096, 3.692, -11.226], [2.933, 0.305, -11.073], [5.287, 11.96, -11.035], [1.931, 2.639, -10.112], [6.141, 9.504, -10.127], [5.906, 6.15, -10.122], [2.002, 5.717, -9.846], [2.048, 10.001, -9.826], [5.971, 2.05, -9.528], [7.981, 9.967, -8.368], [7.912, 6.023, -8.399], [4.136, 9.932, -8.396], [4.029, 5.993, -8.344], [0.141, 1.961, -8.318], [3.828, 2.118, -8.292], [0.038, -0.04, -7.019], [-0.014, 4.022, -7.056], [-0.001, 7.974, -7.034], [4.002, 11.989, -7.102], [3.999, 4.047, -6.956], [4.004, 8.001, -7.028], [6.004, 0.008, -5.75], [6.016, 4.004, -5.7], [6.004, 8.003, -5.71], [2.035, 11.983, -5.722], [1.971, 4.021, -5.702], [2.0, 7.996, -5.721], [6.003, 10.005, -4.164], [6.003, 2.001, -4.164], [6.003, 6.003, -4.164], [2.001, 10.005, -4.164], [2.001, 2.001, -4.164], [2.001, 6.003, -4.164], [8.004, 10.005, -2.616], [0.0, 2.001, -2.616], [0.0, 6.003, -2.616], [4.002, 10.005, -2.616], [4.002, 2.001, -2.616], [4.002, 6.003, -2.616], [0.0, 0.0, -1.308], [0.0, 4.002, -1.308], [0.0, 8.004, -1.308], [4.002, 12.006, -1.308], [4.002, 4.002, -1.308], [4.002, 8.004, -1.308], [6.003, 0.0, 0.0], [6.003, 4.002, 0.0], [6.003, 8.004, 0.0], [2.001, 12.006, 0.0], [2.001, 4.002, 0.0], [2.001, 8.004, 0.0], [6.003, 10.005, 1.549], [6.003, 2.001, 1.549], [6.003, 6.003, 1.549], [2.001, 10.005, 1.549], [2.001, 2.001, 1.549], [2.001, 6.003, 1.549], [8.004, 10.005, 3.098], [0.0, 2.001, 3.098], [0.0, 6.003, 3.098], [4.002, 10.005, 3.098], [4.002, 2.001, 3.098], [4.002, 6.003, 3.098], [0.0, 0.0, 4.406], [0.0, 4.002, 4.406], [0.0, 8.004, 4.406], [4.002, 12.006, 4.406], [4.002, 4.002, 4.406], [4.002, 8.004, 4.406], [5.999, -0.004, 5.73], [6.0, 4.017, 5.717], [5.993, 7.978, 5.732], [1.992, 12.004, 5.682], [1.993, 4.024, 5.729], [2.012, 7.981, 5.712], [1.981, 1.988, 7.222], [1.927, 10.007, 7.217], [5.907, 2.027, 7.26], [6.031, 9.982, 7.281], [6.023, 5.983, 7.319], [2.035, 6.014, 7.316], [3.941, 10.166, 8.731], [7.957, 1.856, 8.736], [0.016, 9.72, 8.836], [3.906, 2.164, 8.871], [4.025, 6.061, 8.911], [0.029, 5.967, 8.925], [0.044, 3.856, 9.984], [7.835, 11.798, 9.953], [3.893, 8.193, 10.054], [3.828, 0.128, 10.088], [4.006, 4.134, 10.379], [7.902, 7.736, 10.651], [6.105, 3.373, 11.219], [5.887, 9.24, 11.287], [1.768, 0.226, 11.322], [1.267, 3.41, 12.111], [5.214, 0.27, 12.108], [1.314, 9.315, 12.18], [5.14, 6.361, 12.217], [7.554, 11.137, 12.585], [7.443, 5.184, 12.639], [3.457, 2.173, 12.651], [3.566, 8.274, 12.677], [4.932, 4.261, 12.893], [1.03, 7.218, 12.891], [1.021, 1.366, 13.019], [5.062, 10.272, 13.06], [2.626, 5.278, 13.308], [6.682, 2.138, 13.253], [6.722, 8.137, 13.338], [2.717, 11.191, 13.354], [1.058, 3.308, 14.665], [5.105, 0.285, 14.68], [1.113, 9.285, 14.707], [5.087, 6.25, 14.716], [6.646, 4.215, 14.843], [2.696, 1.259, 14.874], [2.676, 7.224, 14.873], [6.7, 10.208, 14.893], [0.254, 0.247, 15.209], [4.229, 3.271, 15.204], [0.254, 6.257, 15.215], [4.277, 9.268, 15.292], [6.672, 2.192, 16.476], [2.676, 11.22, 16.51], [6.69, 8.195, 16.505], [2.653, 5.203, 16.5], [0.214, 4.223, 16.842], [4.237, 1.23, 16.857], [0.242, 10.227, 16.872], [4.232, 7.225, 16.871], [5.817, 5.166, 17.219], [1.817, 2.179, 17.194], [5.84, 11.183, 17.208], [1.824, 8.17, 17.226], [4.234, 3.251, 18.433], [0.245, 0.252, 18.432], [4.247, 9.261, 18.441], [0.232, 6.246, 18.436], [5.822, 7.235, 18.778], [1.812, 4.227, 18.769], [5.83, 1.236, 18.768], [1.83, 10.235, 18.778], [3.396, 6.241, 19.128], [7.399, 3.243, 19.106], [3.402, 0.251, 19.125], [7.403, 9.247, 19.132], [5.841, 5.193, 20.351], [1.837, 2.198, 20.357], [5.843, 11.213, 20.353], [1.836, 8.196, 20.346], [7.423, 7.209, 20.701], [3.418, 4.205, 20.703], [7.425, 1.21, 20.696], [3.425, 10.208, 20.695], [5.006, 8.177, 21.033], [0.994, 5.184, 21.041], [5.002, 2.196, 21.034], [1.006, 11.189, 21.03], [3.416, 6.266, 22.263], [7.418, 3.27, 22.258], [3.426, 0.27, 22.242], [7.416, 9.275, 22.247], [5.011, 10.205, 22.603], [1.011, 7.202, 22.61], [5.016, 4.217, 22.624], [1.015, 1.218, 22.611], [2.587, 9.223, 22.97], [6.567, 6.247, 22.986], [2.585, 3.241, 22.997], [6.586, 0.248, 22.989]]}}, {"contact_face": "(001)", "contact_strains_percent": [4.1, 4.1], "area_angstrom2": 80.1, "formula": "Co24Ga20In20P48Ta40", "electron_barrier_eV": 0.74, "hole_barrier_eV": 1.0, "interface_energy_J_per_m2": 0.43, "rough_electron_barriers_at_the_semiconductors_upper_and_lower_faces_from_the_field_in_its_middle_eV": [0.66, 0.82], "k_mesh": [4, 4, 1], "largest_force_eV_per_angstrom": 0.079, "relaxation_settled": true, "thickest_mixed_layer_angstrom": 0.0, "contact_atoms": 64, "contact_atoms_over_3.6_angstrom_from_the_semiconductors": 40, "structure_from_the_learned_potential": {"lattice_angstrom": [[4.002, 8.004, 0.0], [-8.004, 4.002, 0.0], [0.74, 4.332, 36.567]], "species": ["Co", "Co", "Co", "Co", "Ta", "Ta", "Ta", "Ta", "Ta", "Ta", "Ta", "Ta", "Co", "Co", "Co", "Co", "P", "P", "P", "P", "P", "P", "P", "In", "In", "In", "In", "In", "P", "P", "P", "P", "P", "Ga", "Ga", "Ga", "Ga", "Ga", "P", "P", "P", "P", "P", "In", "In", "In", "In", "In", "P", "P", "P", "P", "P", "Ga", "Ga", "Ga", "Ga", "Ga", "P", "P", "P", "P", "P", "In", "In", "In", "In", "In", "P", "P", "P", "P", "P", "Ga", "Ga", "Ga", "Ga", "Ga", "P", "P", "P", "P", "P", "In", "In", "In", "In", "In", "P", "P", "P", "P", "P", "Ga", "Ga", "Ga", "Ga", "Ga", "P", "P", "P", "P", "P", "P", "Co", "Co", "Co", "Co", "Ta", "Ta", "Ta", "Ta", "Ta", "Ta", "Ta", "Ta", "Co", "Co", "Co", "Co", "Ta", "Ta", "Ta", "Ta", "Ta", "Ta", "Ta", "Ta", "Co", "Co", "Co", "Co", "Ta", "Ta", "Ta", "Ta", "Ta", "Ta", "Ta", "Ta", "Co", "Co", "Co", "Co", "Ta", "Ta", "Ta", "Ta", "Ta", "Ta", "Ta", "Ta"], "cartesian_positions_angstrom": [[-4.748, 9.616, -14.835], [-6.728, 5.636, -14.823], [-0.739, 7.616, -14.81], [-2.711, 3.652, -14.784], [-5.122, 3.86, -13.822], [0.904, 5.914, -13.79], [-2.409, 9.344, -13.789], [-0.357, 3.363, -13.771], [1.013, 9.286, -13.793], [3.532, 7.965, -13.755], [-4.951, 7.258, -13.7], [-2.336, 5.985, -13.562], [-4.78, 9.654, -12.258], [-0.764, 7.793, -12.235], [-6.692, 5.591, -12.231], [-2.828, 3.571, -12.137], [-4.366, 5.296, -12.034], [-1.062, 1.839, -12.008], [-0.487, 10.054, -12.017], [1.438, 4.037, -11.949], [1.471, 7.38, -11.919], [-3.008, 11.266, -11.922], [-3.074, 7.993, -11.821], [-1.878, 5.686, -10.397], [-2.016, 9.821, -9.848], [2.059, 5.86, -9.842], [-6.043, 6.049, -9.803], [-2.088, 2.577, -9.757], [-3.872, 6.026, -8.477], [-0.06, 5.961, -8.452], [-0.06, 2.065, -8.269], [-3.987, 9.976, -8.252], [-0.027, 10.005, -8.259], [-4.02, 4.073, -7.048], [-3.972, 7.935, -7.024], [-0.017, 0.023, -6.998], [0.011, 4.052, -6.988], [0.005, 7.953, -7.057], [-6.005, 4.02, -5.723], [2.026, 3.999, -5.716], [1.983, 7.988, -5.722], [-2.014, 4.016, -5.72], [-1.978, 7.988, -5.721], [-2.001, 10.005, -4.164], [-6.003, 6.003, -4.164], [2.001, 6.003, -4.164], [-2.001, 2.001, -4.164], [-2.001, 6.003, -4.164], [0.0, 10.005, -2.616], [-4.002, 6.003, -2.616], [-4.002, 10.005, -2.616], [0.0, 2.001, -2.616], [0.0, 6.003, -2.616], [-4.002, 4.002, -1.308], [-4.002, 8.004, -1.308], [0.0, 0.0, -1.308], [0.0, 4.002, -1.308], [0.0, 8.004, -1.308], [-6.003, 4.002, 0.0], [2.001, 4.002, 0.0], [2.001, 8.004, 0.0], [-2.001, 4.002, 0.0], [-2.001, 8.004, 0.0], [-2.001, 10.005, 1.549], [-6.003, 6.003, 1.549], [2.001, 6.003, 1.549], [-2.001, 2.001, 1.549], [-2.001, 6.003, 1.549], [0.0, 10.005, 3.098], [-4.002, 6.003, 3.098], [-4.002, 10.005, 3.098], [0.0, 2.001, 3.098], [0.0, 6.003, 3.098], [-4.002, 4.002, 4.406], [-4.002, 8.004, 4.406], [0.0, 0.0, 4.406], [0.0, 4.002, 4.406], [0.0, 8.004, 4.406], [-5.99, 3.929, 5.71], [2.011, 4.107, 5.718], [1.985, 7.901, 5.714], [-2.009, 4.069, 5.719], [-1.999, 7.992, 5.742], [-5.901, 6.026, 7.072], [-2.103, 1.975, 7.082], [-2.114, 9.962, 7.342], [-1.898, 6.037, 7.366], [2.006, 6.012, 7.478], [0.005, 1.97, 8.422], [-0.004, 9.838, 8.751], [-4.013, 6.116, 8.759], [-3.992, 9.992, 9.088], [-0.017, 5.942, 9.131], [-4.015, 3.974, 9.591], [0.024, 0.184, 9.829], [-0.005, 3.734, 9.85], [-0.149, 9.49, 11.146], [-3.849, 6.454, 11.149], [-0.501, 6.406, 11.455], [-3.543, 9.575, 11.524], [2.199, 8.346, 11.497], [-6.166, 7.582, 11.498], [-6.231, 4.211, 11.511], [-1.742, 3.706, 11.529], [-3.985, 3.962, 11.884], [2.07, 5.955, 11.897], [0.016, 1.942, 11.898], [-2.009, 7.983, 11.903], [-2.329, 5.64, 13.269], [-1.652, 10.29, 13.277], [0.265, 4.37, 13.304], [3.769, 7.562, 13.324], [0.394, 7.66, 13.369], [-5.655, 5.706, 13.383], [-2.329, 2.201, 13.384], [-4.367, 8.242, 13.41], [2.01, 5.959, 14.429], [0.009, 1.964, 14.43], [-1.988, 7.962, 14.446], [-3.989, 3.958, 14.448], [-6.342, 4.224, 15.7], [-0.357, 6.233, 15.695], [-3.714, 6.317, 15.695], [2.318, 8.303, 15.704], [-1.632, 3.683, 15.698], [-3.618, 9.682, 15.712], [-0.266, 9.596, 15.696], [1.706, 3.611, 15.7], [0.009, 1.953, 16.868], [-1.989, 7.961, 16.877], [-3.992, 3.952, 16.877], [2.012, 5.958, 16.873], [-2.348, 2.224, 18.08], [-4.35, 8.227, 18.08], [0.278, 4.326, 18.072], [-1.702, 10.316, 18.088], [-5.633, 5.673, 18.08], [0.373, 7.676, 18.08], [3.752, 7.591, 18.087], [-2.27, 5.602, 18.069], [-3.991, 3.948, 19.303], [2.018, 5.959, 19.296], [0.008, 1.947, 19.294], [-1.984, 7.96, 19.314], [-6.34, 4.208, 20.461], [-0.337, 6.237, 20.45], [-3.712, 6.312, 20.43], [2.312, 8.305, 20.472], [-1.632, 3.681, 20.441], [-3.615, 9.673, 20.454], [-0.291, 9.606, 20.499], [1.713, 3.601, 20.433]]}, "structure_relaxed_in_r2scan": {"lattice_angstrom": [[4.002, 8.004, 0.0], [-8.004, 4.002, 0.0], [0.775, 4.346, 36.649]], "species": ["Co", "Co", "Co", "Co", "Ta", "Ta", "Ta", "Ta", "Ta", "Ta", "Ta", "Ta", "Co", "Co", "Co", "Co", "P", "P", "P", "P", "P", "P", "P", "In", "In", "In", "In", "In", "P", "P", "P", "P", "P", "Ga", "Ga", "Ga", "Ga", "Ga", "P", "P", "P", "P", "P", "In", "In", "In", "In", "In", "P", "P", "P", "P", "P", "Ga", "Ga", "Ga", "Ga", "Ga", "P", "P", "P", "P", "P", "In", "In", "In", "In", "In", "P", "P", "P", "P", "P", "Ga", "Ga", "Ga", "Ga", "Ga", "P", "P", "P", "P", "P", "In", "In", "In", "In", "In", "P", "P", "P", "P", "P", "Ga", "Ga", "Ga", "Ga", "Ga", "P", "P", "P", "P", "P", "P", "Co", "Co", "Co", "Co", "Ta", "Ta", "Ta", "Ta", "Ta", "Ta", "Ta", "Ta", "Co", "Co", "Co", "Co", "Ta", "Ta", "Ta", "Ta", "Ta", "Ta", "Ta", "Ta", "Co", "Co", "Co", "Co", "Ta", "Ta", "Ta", "Ta", "Ta", "Ta", "Ta", "Ta", "Co", "Co", "Co", "Co", "Ta", "Ta", "Ta", "Ta", "Ta", "Ta", "Ta", "Ta"], "cartesian_positions_angstrom": [[-4.778, 9.603, -14.862], [-6.759, 5.604, -14.853], [-0.77, 7.592, -14.842], [-2.74, 3.611, -14.827], [-5.127, 3.878, -13.803], [0.87, 5.909, -13.771], [-2.458, 9.313, -13.81], [-0.398, 3.302, -13.758], [0.944, 9.254, -13.792], [3.557, 7.922, -13.774], [-5.006, 7.253, -13.716], [-2.343, 5.947, -13.562], [-4.767, 9.634, -12.277], [-0.82, 7.742, -12.244], [-6.72, 5.578, -12.274], [-2.873, 3.482, -12.206], [-4.358, 5.286, -11.991], [-1.121, 1.779, -11.978], [-0.576, 10.016, -12.013], [1.413, 4.02, -11.938], [1.431, 7.405, -11.918], [-3.022, 11.268, -11.878], [-3.121, 7.948, -11.88], [-1.838, 5.606, -10.407], [-1.986, 9.885, -9.779], [2.078, 5.852, -9.858], [-6.042, 6.036, -9.826], [-2.063, 2.658, -9.745], [-3.866, 6.02, -8.483], [-0.036, 5.97, -8.454], [-0.051, 2.05, -8.276], [-3.987, 9.966, -8.24], [0.012, 10.018, -8.237], [-4.01, 4.085, -7.036], [-3.97, 7.915, -7.021], [-0.014, 0.021, -6.993], [0.028, 4.05, -7.005], [0.011, 7.95, -7.062], [-6.004, 4.02, -5.715], [2.03, 4.001, -5.709], [1.987, 7.99, -5.716], [-1.996, 4.018, -5.717], [-1.975, 7.99, -5.718], [-2.001, 10.005, -4.164], [-6.003, 6.003, -4.164], [2.001, 6.003, -4.164], [-2.001, 2.001, -4.164], [-2.001, 6.003, -4.164], [0.0, 10.005, -2.616], [-4.002, 6.003, -2.616], [-4.002, 10.005, -2.616], [0.0, 2.001, -2.616], [0.0, 6.003, -2.616], [-4.002, 4.002, -1.308], [-4.002, 8.004, -1.308], [0.0, 0.0, -1.308], [0.0, 4.002, -1.308], [0.0, 8.004, -1.308], [-6.003, 4.002, 0.0], [2.001, 4.002, 0.0], [2.001, 8.004, 0.0], [-2.001, 4.002, 0.0], [-2.001, 8.004, 0.0], [-2.001, 10.005, 1.549], [-6.003, 6.003, 1.549], [2.001, 6.003, 1.549], [-2.001, 2.001, 1.549], [-2.001, 6.003, 1.549], [0.0, 10.005, 3.098], [-4.002, 6.003, 3.098], [-4.002, 10.005, 3.098], [0.0, 2.001, 3.098], [0.0, 6.003, 3.098], [-4.002, 4.002, 4.406], [-4.002, 8.004, 4.406], [0.0, 0.0, 4.406], [0.0, 4.002, 4.406], [0.0, 8.004, 4.406], [-5.984, 3.964, 5.701], [2.002, 4.103, 5.703], [1.983, 7.943, 5.698], [-2.011, 4.066, 5.724], [-1.995, 7.989, 5.732], [-5.916, 6.045, 7.102], [-2.095, 1.984, 7.128], [-2.137, 9.981, 7.295], [-1.88, 6.036, 7.369], [2.009, 6.035, 7.407], [0.008, 2.007, 8.49], [-0.038, 9.838, 8.772], [-3.999, 6.11, 8.772], [-4.023, 9.985, 8.967], [0.008, 5.982, 9.104], [-4.025, 3.973, 9.608], [0.014, 0.135, 9.816], [-0.006, 3.801, 9.918], [-0.159, 9.464, 11.162], [-3.885, 6.493, 11.154], [-0.722, 6.527, 11.397], [-3.53, 9.645, 11.644], [2.227, 8.273, 11.557], [-6.157, 7.623, 11.548], [-6.213, 4.127, 11.507], [-1.763, 3.75, 11.545], [-3.985, 3.968, 11.909], [2.278, 5.908, 11.985], [0.007, 1.772, 11.96], [-2.095, 8.06, 11.974], [-2.353, 5.647, 13.267], [-1.61, 10.286, 13.331], [0.301, 4.327, 13.346], [3.781, 7.569, 13.428], [0.389, 7.583, 13.291], [-5.658, 5.631, 13.379], [-2.299, 2.212, 13.38], [-4.348, 8.223, 13.496], [1.995, 5.94, 14.491], [0.009, 1.956, 14.48], [-1.969, 7.936, 14.503], [-3.965, 3.931, 14.488], [-6.348, 4.21, 15.744], [-0.339, 6.236, 15.72], [-3.707, 6.277, 15.721], [2.31, 8.286, 15.744], [-1.633, 3.667, 15.738], [-3.616, 9.654, 15.78], [-0.257, 9.579, 15.735], [1.695, 3.579, 15.729], [0.013, 1.931, 16.915], [-1.976, 7.936, 16.924], [-3.985, 3.935, 16.921], [2.015, 5.928, 16.915], [-2.342, 2.231, 18.141], [-4.333, 8.208, 18.135], [0.293, 4.302, 18.133], [-1.69, 10.298, 18.146], [-5.618, 5.64, 18.132], [0.378, 7.679, 18.136], [3.743, 7.585, 18.138], [-2.263, 5.587, 18.121], [-3.978, 3.929, 19.366], [2.024, 5.941, 19.356], [0.025, 1.946, 19.361], [-1.973, 7.936, 19.369], [-6.349, 4.2, 20.522], [-0.326, 6.232, 20.52], [-3.688, 6.302, 20.508], [2.319, 8.282, 20.548], [-1.622, 3.663, 20.525], [-3.622, 9.664, 20.516], [-0.29, 9.577, 20.591], [1.743, 3.587, 20.503]]}}, {"contact_face": "(110)", "contact_strains_percent": [-3.3, -6.9], "area_angstrom2": 96.1, "formula": "Co40Ga24In24P54Ta60", "electron_barrier_eV": 0.97, "hole_barrier_eV": 0.77, "interface_energy_J_per_m2": 0.13, "rough_electron_barriers_at_the_semiconductors_upper_and_lower_faces_from_the_field_in_its_middle_eV": [0.68, 1.25], "depth_of_the_deepest_atom_whose_bonding_differs_from_the_bulks_angstrom": 4.2, "k_mesh": [4, 2, 1], "largest_force_eV_per_angstrom": 0.099, "relaxation_settled": true, "thickest_mixed_layer_angstrom": 2.0, "contact_atoms": 100, "contact_atoms_over_3.6_angstrom_from_the_semiconductors": 50, "structure_from_the_learned_potential": {"lattice_angstrom": [[-8.004, 0.0, 0.0], [-4.002, -12.006, 0.0], [-2.024, 3.448, 37.577]], "species": ["Ta", "Ta", "Ta", "Ta", "Ta", "Ta", "Ta", "Ta", "Ta", "Ta", "Ta", "Ta", "Ta", "Ta", "Ta", "P", "P", "P", "P", "P", "P", "Co", "Co", "Co", "Co", "Co", "Co", "Co", "Co", "P", "P", "In", "In", "In", "In", "In", "In", "P", "P", "P", "P", "P", "P", "Ga", "Ga", "Ga", "Ga", "Ga", "Ga", "P", "P", "P", "P", "P", "P", "In", "In", "In", "In", "In", "In", "P", "P", "P", "P", "P", "P", "Ga", "Ga", "Ga", "Ga", "Ga", "Ga", "P", "P", "P", "P", "P", "P", "In", "In", "In", "In", "In", "In", "P", "P", "P", "P", "P", "P", "Ga", "Ga", "Ga", "Ga", "Ga", "Ga", "P", "P", "P", "P", "P", "P", "In", "In", "In", "In", "In", "In", "P", "Ga", "P", "P", "P", "Ga", "Ga", "Ga", "Ga", "P", "Co", "P", "Co", "Co", "Ga", "Co", "Co", "Co", "Co", "Co", "Co", "Co", "Co", "Co", "P", "P", "P", "P", "Ta", "Ta", "Ta", "Ta", "Ta", "Ta", "Ta", "Ta", "Ta", "Ta", "Ta", "Ta", "Ta", "Ta", "Ta", "Ta", "Ta", "Ta", "Ta", "Ta", "Co", "Co", "Co", "Co", "Co", "Co", "Co", "Co", "Co", "Co", "Ta", "Ta", "Ta", "Ta", "Ta", "Ta", "Ta", "Ta", "Ta", "Ta", "Ta", "Ta", "Ta", "Ta", "Ta", "Ta", "Ta", "Ta", "Ta", "Ta", "Co", "Co", "Co", "Co", "Co", "Co", "Co", "Co", "Co", "Co", "Ta", "Ta", "Ta", "Ta", "Ta"], "cartesian_positions_angstrom": [[-6.651, -7.124, -14.681], [-5.309, -4.712, -14.686], [-2.651, -4.698, -14.687], [-9.315, -7.134, -14.65], [-1.311, -2.336, -14.636], [-6.645, -2.315, -14.625], [-6.653, -11.926, -14.601], [-5.32, -9.518, -14.605], [-9.323, -11.907, -14.599], [-10.652, -9.481, -14.595], [-3.984, -2.312, -13.187], [-7.822, -4.804, -13.192], [-7.994, -9.52, -13.158], [-4.139, -7.03, -13.168], [-3.987, -11.924, -13.148], [-1.976, -5.885, -12.458], [-8.019, -2.424, -12.413], [-3.948, -9.417, -12.384], [-7.989, -11.925, -12.331], [-7.827, -7.189, -12.351], [-4.122, -4.639, -12.353], [-5.994, -1.135, -12.205], [-5.975, -10.712, -12.2], [-1.958, -1.193, -12.192], [-10.02, -10.647, -12.175], [-2.003, -3.707, -12.161], [-6.027, -3.601, -12.1], [-5.939, -8.25, -12.084], [-9.964, -8.052, -12.01], [-10.892, -11.944, -10.617], [-5.107, -11.953, -10.612], [-6.006, -5.941, -10.4], [-2.055, -2.468, -9.844], [-5.975, -2.425, -9.805], [-6.018, -9.479, -9.801], [-9.933, -9.556, -9.779], [-10.045, -6.496, -9.725], [-7.896, -6.034, -8.459], [-4.148, -5.96, -8.441], [-8.026, -2.128, -8.304], [-3.998, -2.038, -8.284], [-3.994, -9.852, -8.272], [-7.968, -9.957, -8.265], [-7.978, -7.956, -7.009], [-8.002, -4.087, -7.024], [-4.036, -7.902, -6.987], [-4.004, -4.032, -7.018], [-7.99, -12.006, -7.026], [0.0, 0.003, -7.1], [-10.0, -7.97, -5.715], [-2.001, -4.034, -5.712], [-6.011, -7.983, -5.677], [-6.002, -4.026, -5.703], [-10.013, -12.007, -5.739], [-5.981, -12.008, -5.728], [-10.005, -10.005, -4.164], [-2.001, -6.003, -4.164], [-6.003, -10.005, -4.164], [-6.003, -6.003, -4.164], [-6.003, -2.001, -4.164], [-2.001, -2.001, -4.164], [-8.004, -10.005, -2.616], [-8.004, -6.003, -2.616], [-4.002, -10.005, -2.616], [-4.002, -6.003, -2.616], [-4.002, -2.001, -2.616], [-8.004, -2.001, -2.616], [-8.004, -8.004, -1.308], [-8.004, -4.002, -1.308], [-4.002, -8.004, -1.308], [-4.002, -4.002, -1.308], [-8.004, -12.006, -1.308], [0.0, 0.0, -1.308], [-10.005, -8.004, 0.0], [-2.001, -4.002, 0.0], [-6.003, -8.004, 0.0], [-6.003, -4.002, 0.0], [-10.005, -12.006, 0.0], [-6.003, -12.006, 0.0], [-10.005, -10.005, 1.549], [-2.001, -6.003, 1.549], [-6.003, -10.005, 1.549], [-6.003, -6.003, 1.549], [-6.003, -2.001, 1.549], [-2.001, -2.001, 1.549], [-8.004, -10.005, 3.098], [-8.004, -6.003, 3.098], [-4.002, -10.005, 3.098], [-4.002, -6.003, 3.098], [-4.002, -2.001, 3.098], [-8.004, -2.001, 3.098], [-8.004, -8.004, 4.406], [-8.004, -4.002, 4.406], [-4.002, -8.004, 4.406], [-4.002, -4.002, 4.406], [-8.004, -12.006, 4.406], [0.0, 0.0, 4.406], [-9.946, -7.886, 5.69], [-1.971, -3.959, 5.825], [-6.057, -8.034, 5.667], [-5.983, -4.004, 5.803], [-9.998, -12.107, 5.678], [-6.042, -12.091, 5.697], [-9.714, -10.003, 7.012], [-6.608, -10.079, 7.165], [-5.915, -6.092, 7.278], [-10.026, -5.968, 7.384], [-5.917, -1.972, 7.452], [-1.966, -1.942, 7.455], [-4.157, -9.858, 7.767], [-3.76, -5.97, 9.312], [-3.958, -1.23, 9.299], [-7.964, -1.377, 9.359], [-8.208, -5.884, 9.358], [-11.266, -10.979, 9.538], [-4.592, -8.516, 9.512], [-8.691, -10.786, 9.414], [-7.082, -3.751, 9.586], [-4.715, -3.768, 9.64], [-6.198, -6.773, 9.703], [-7.192, -8.669, 9.738], [-1.974, -1.472, 10.057], [-8.146, -7.293, 11.211], [-2.008, -3.637, 11.232], [-4.136, -2.393, 11.22], [-3.858, -0.072, 11.289], [-7.926, -2.426, 11.356], [-4.005, -7.251, 11.38], [-0.075, -0.123, 11.394], [-8.001, -4.942, 11.428], [-7.961, -9.697, 11.436], [-4.078, -4.854, 11.477], [-3.996, -9.696, 11.512], [-10.055, -8.457, 11.616], [-5.959, -10.905, 11.652], [-6.008, -1.256, 11.702], [-5.989, -6.011, 11.714], [-6.019, -8.449, 12.376], [-9.992, -10.892, 12.391], [-10.049, -6.049, 12.423], [-6.038, -3.63, 12.464], [-2.011, -1.302, 12.564], [-3.343, -3.662, 13.818], [-8.697, -3.673, 13.834], [-8.681, -8.472, 13.831], [-7.365, -6.085, 13.86], [-7.337, -10.876, 13.872], [-3.343, -8.462, 13.882], [-4.669, -10.882, 13.903], [-4.668, -1.265, 13.892], [-7.343, -1.278, 13.915], [-4.683, -6.07, 13.913], [-6.013, -8.472, 15.234], [-10.004, -10.866, 15.234], [-6.013, -3.669, 15.27], [-2.006, -1.267, 15.316], [-10.015, -6.076, 15.249], [-8.013, -9.667, 16.121], [-8.006, -0.062, 16.151], [-8.024, -4.874, 16.121], [-4.008, -2.476, 16.135], [-4.013, -7.272, 16.138], [-8.017, -7.275, 16.122], [-4.006, -9.669, 16.134], [-8.017, -2.48, 16.141], [-4.011, -0.06, 16.146], [-4.007, -4.869, 16.129], [-10.01, -8.473, 16.972], [-6.009, -10.852, 16.983], [-2.01, -3.69, 16.989], [-6.006, -1.262, 16.971], [-6.015, -6.076, 16.977], [-7.326, -8.47, 18.411], [-11.325, -10.866, 18.418], [-7.327, -3.679, 18.413], [-3.322, -1.27, 18.418], [-3.326, -6.074, 18.418], [-8.692, -10.866, 18.418], [-0.689, -1.267, 18.416], [-8.697, -6.076, 18.416], [-4.695, -3.674, 18.418], [-4.694, -8.468, 18.413], [-6.006, -10.861, 19.858], [-6.004, -1.261, 19.844], [-6.007, -6.074, 19.852], [-2.006, -3.684, 19.854], [-10.01, -8.464, 19.852], [-4.003, -0.065, 20.685], [-8.008, -2.471, 20.666], [-8.008, -7.275, 20.705], [-4.011, -4.872, 20.703], [-4.01, -9.66, 20.701], [-8.007, -9.667, 20.7], [-8.01, -0.058, 20.685], [-8.008, -4.883, 20.696], [-4.008, -2.473, 20.688], [-4.014, -7.268, 20.71], [-10.01, -10.853, 21.568], [-1.992, -1.27, 21.559], [-10.01, -6.09, 21.589], [-6.016, -3.673, 21.569], [-6.008, -8.466, 21.598]]}, "structure_relaxed_in_r2scan": {"lattice_angstrom": [[-8.004, 0.0, 0.0], [-4.002, -12.006, 0.0], [-2.022, 3.457, 37.595]], "species": ["Ta", "Ta", "Ta", "Ta", "Ta", "Ta", "Ta", "Ta", "Ta", "Ta", "Ta", "Ta", "Ta", "Ta", "Ta", "P", "P", "P", "P", "P", "P", "Co", "Co", "Co", "Co", "Co", "Co", "Co", "Co", "P", "P", "In", "In", "In", "In", "In", "In", "P", "P", "P", "P", "P", "P", "Ga", "Ga", "Ga", "Ga", "Ga", "Ga", "P", "P", "P", "P", "P", "P", "In", "In", "In", "In", "In", "In", "P", "P", "P", "P", "P", "P", "Ga", "Ga", "Ga", "Ga", "Ga", "Ga", "P", "P", "P", "P", "P", "P", "In", "In", "In", "In", "In", "In", "P", "P", "P", "P", "P", "P", "Ga", "Ga", "Ga", "Ga", "Ga", "Ga", "P", "P", "P", "P", "P", "P", "In", "In", "In", "In", "In", "In", "P", "Ga", "P", "P", "P", "Ga", "Ga", "Ga", "Ga", "P", "Co", "P", "Co", "Co", "Ga", "Co", "Co", "Co", "Co", "Co", "Co", "Co", "Co", "Co", "P", "P", "P", "P", "Ta", "Ta", "Ta", "Ta", "Ta", "Ta", "Ta", "Ta", "Ta", "Ta", "Ta", "Ta", "Ta", "Ta", "Ta", "Ta", "Ta", "Ta", "Ta", "Ta", "Co", "Co", "Co", "Co", "Co", "Co", "Co", "Co", "Co", "Co", "Ta", "Ta", "Ta", "Ta", "Ta", "Ta", "Ta", "Ta", "Ta", "Ta", "Ta", "Ta", "Ta", "Ta", "Ta", "Ta", "Ta", "Ta", "Ta", "Ta", "Co", "Co", "Co", "Co", "Co", "Co", "Co", "Co", "Co", "Co", "Ta", "Ta", "Ta", "Ta", "Ta"], "cartesian_positions_angstrom": [[-6.653, -7.138, -14.694], [-5.314, -4.707, -14.7], [-2.658, -4.709, -14.682], [-9.311, -7.128, -14.641], [-1.32, -2.338, -14.633], [-6.646, -2.314, -14.622], [-6.66, -11.932, -14.582], [-5.326, -9.523, -14.61], [-9.32, -11.909, -14.578], [-10.648, -9.491, -14.608], [-3.988, -2.319, -13.161], [-7.825, -4.832, -13.148], [-7.994, -9.512, -13.137], [-4.142, -7.004, -13.141], [-3.993, -11.925, -13.109], [-1.979, -5.883, -12.438], [-8.026, -2.438, -12.419], [-3.948, -9.404, -12.398], [-7.991, -11.922, -12.304], [-7.819, -7.194, -12.344], [-4.137, -4.638, -12.353], [-5.984, -1.114, -12.234], [-5.995, -10.732, -12.227], [-1.97, -1.194, -12.213], [-10.012, -10.647, -12.201], [-2.015, -3.691, -12.204], [-6.026, -3.569, -12.129], [-5.941, -8.277, -12.108], [-9.954, -8.073, -12.06], [-10.884, -11.947, -10.609], [-5.118, -11.955, -10.601], [-5.997, -5.94, -10.418], [-2.047, -2.486, -9.864], [-5.961, -2.427, -9.824], [-6.034, -9.48, -9.821], [-9.939, -9.54, -9.801], [-10.033, -6.471, -9.736], [-7.882, -6.038, -8.461], [-4.143, -5.963, -8.444], [-8.017, -2.135, -8.312], [-3.989, -2.037, -8.292], [-4.0, -9.852, -8.284], [-7.978, -9.964, -8.271], [-7.986, -7.96, -7.01], [-7.998, -4.092, -7.021], [-4.035, -7.9, -6.99], [-3.997, -4.031, -7.019], [-7.993, -12.009, -7.028], [-0.001, 0.002, -7.104], [-10.006, -7.971, -5.711], [-1.997, -4.03, -5.709], [-6.015, -7.984, -5.677], [-5.998, -4.024, -5.703], [-10.015, -12.007, -5.741], [-5.984, -12.006, -5.733], [-10.005, -10.005, -4.164], [-2.001, -6.003, -4.164], [-6.003, -10.005, -4.164], [-6.003, -6.003, -4.164], [-6.003, -2.001, -4.164], [-2.001, -2.001, -4.164], [-8.004, -10.005, -2.616], [-8.004, -6.003, -2.616], [-4.002, -10.005, -2.616], [-4.002, -6.003, -2.616], [-4.002, -2.001, -2.616], [-8.004, -2.001, -2.616], [-8.004, -8.004, -1.308], [-8.004, -4.002, -1.308], [-4.002, -8.004, -1.308], [-4.002, -4.002, -1.308], [-8.004, -12.006, -1.308], [0.0, 0.0, -1.308], [-10.005, -8.004, 0.0], [-2.001, -4.002, 0.0], [-6.003, -8.004, 0.0], [-6.003, -4.002, 0.0], [-10.005, -12.006, 0.0], [-6.003, -12.006, 0.0], [-10.005, -10.005, 1.549], [-2.001, -6.003, 1.549], [-6.003, -10.005, 1.549], [-6.003, -6.003, 1.549], [-6.003, -2.001, 1.549], [-2.001, -2.001, 1.549], [-8.004, -10.005, 3.098], [-8.004, -6.003, 3.098], [-4.002, -10.005, 3.098], [-4.002, -6.003, 3.098], [-4.002, -2.001, 3.098], [-8.004, -2.001, 3.098], [-8.004, -8.004, 4.406], [-8.004, -4.002, 4.406], [-4.002, -8.004, 4.406], [-4.002, -4.002, 4.406], [-8.004, -12.006, 4.406], [0.0, 0.0, 4.406], [-9.947, -7.889, 5.697], [-1.976, -3.965, 5.823], [-6.062, -8.03, 5.686], [-5.989, -4.01, 5.795], [-10.0, -12.098, 5.676], [-6.053, -12.082, 5.703], [-9.739, -10.004, 7.025], [-6.634, -10.072, 7.182], [-5.884, -6.078, 7.305], [-10.034, -5.976, 7.393], [-5.914, -1.973, 7.418], [-1.973, -1.953, 7.445], [-4.186, -9.886, 7.789], [-3.783, -5.997, 9.308], [-3.968, -1.222, 9.3], [-7.946, -1.35, 9.355], [-8.195, -5.904, 9.36], [-11.216, -10.976, 9.562], [-4.619, -8.547, 9.537], [-8.66, -10.765, 9.384], [-7.049, -3.742, 9.572], [-4.7, -3.759, 9.604], [-6.2, -6.796, 9.75], [-7.204, -8.682, 9.732], [-1.965, -1.444, 10.034], [-8.185, -7.301, 11.211], [-1.994, -3.643, 11.166], [-4.098, -2.383, 11.218], [-3.858, -0.069, 11.31], [-7.931, -2.413, 11.352], [-3.994, -7.238, 11.393], [-0.095, -0.111, 11.443], [-7.985, -4.949, 11.429], [-7.983, -9.697, 11.472], [-4.058, -4.842, 11.481], [-3.979, -9.695, 11.539], [-10.069, -8.442, 11.605], [-5.962, -10.884, 11.65], [-5.992, -1.255, 11.688], [-5.968, -6.003, 11.715], [-6.015, -8.436, 12.322], [-9.989, -10.887, 12.368], [-10.045, -6.025, 12.41], [-6.029, -3.627, 12.426], [-2.011, -1.314, 12.527], [-3.333, -3.657, 13.796], [-8.698, -3.664, 13.799], [-8.68, -8.466, 13.819], [-7.366, -6.074, 13.863], [-7.338, -10.865, 13.863], [-3.347, -8.45, 13.868], [-4.657, -10.87, 13.885], [-4.646, -1.259, 13.87], [-7.347, -1.272, 13.887], [-4.67, -6.059, 13.916], [-6.01, -8.467, 15.222], [-10.003, -10.859, 15.24], [-6.01, -3.66, 15.261], [-1.998, -1.256, 15.325], [-10.013, -6.081, 15.276], [-8.006, -9.664, 16.13], [-7.99, -0.052, 16.148], [-8.012, -4.868, 16.117], [-4.013, -2.466, 16.133], [-4.015, -7.272, 16.154], [-8.006, -7.273, 16.126], [-4.005, -9.662, 16.143], [-7.997, -2.465, 16.13], [-4.012, -0.055, 16.144], [-4.011, -4.866, 16.132], [-10.004, -8.475, 16.979], [-6.008, -10.852, 16.981], [-2.008, -3.674, 16.969], [-5.999, -1.259, 16.982], [-6.014, -6.078, 16.98], [-7.311, -8.463, 18.425], [-11.314, -10.863, 18.431], [-7.314, -3.674, 18.405], [-3.307, -1.266, 18.409], [-3.315, -6.068, 18.416], [-8.702, -10.857, 18.424], [-0.694, -1.264, 18.403], [-8.704, -6.068, 18.412], [-4.709, -3.667, 18.422], [-4.699, -8.468, 18.432], [-6.009, -10.858, 19.864], [-6.002, -1.267, 19.854], [-6.002, -6.073, 19.873], [-2.009, -3.665, 19.847], [-10.008, -8.461, 19.87], [-3.999, -0.068, 20.691], [-8.008, -2.466, 20.663], [-8.006, -7.268, 20.72], [-4.003, -4.861, 20.705], [-4.006, -9.661, 20.719], [-8.008, -9.667, 20.71], [-8.018, -0.056, 20.684], [-8.001, -4.872, 20.684], [-4.003, -2.467, 20.683], [-4.006, -7.262, 20.717], [-10.011, -10.867, 21.583], [-1.998, -1.273, 21.58], [-10.006, -6.062, 21.595], [-6.01, -3.663, 21.586], [-6.007, -8.466, 21.612]]}}], "notes_on_the_results": {"notes": ["in cells 1, 2 and 3 the two interfaces together are rich in the semiconductor's anions, as the search could choose among a face's endings and add atoms; a real contact with fewer to draw on could have another barrier", "in 1 of its 3 cells the two crystals have mixed, so the interface isn't abrupt: the barrier there is that of the mixed layer found, and not of the contact's own crystal and face, and the interface energy includes the heat of that reaction, as far as this thin cell and short search let it go", "the search could add or remove atoms at the chemical potentials given, as if from a reservoir, and the interface energy includes what that gained; had the two crystals been their only source, with pure elements left over or the alloy's proportions shifted, the same cells would give 0.62 J/m², or less if those elements reacted in turn", "along (001) this ordered alloy is a stack of pure planes, and the search tried only three of each face's four endings, so which parent compound's layer meets the contact, and a surplus of up to a plane, may come from that limit or from only a slight preference"]}, "run_times": ["structure search with the learned potential PET-MAD, 6 runs (89 to 202 atoms): 457 to 1,094 s each on 16 vCPUs (AMD EPYC).", "r²SCAN relaxation in our DFT code, 3 runs (152 to 202 atoms): 346 to 498 s each on 16 vCPUs (Intel Xeon).", "r²SCAN single point in our DFT code (200 atoms): 752 s on 60 vCPUs (Intel Xeon).", "r²SCAN single point in our DFT code (152 atoms): 268 s on 16 vCPUs (AMD EPYC).", "r²SCAN single point in our DFT code (202 atoms): 144 s on 60 vCPUs (AMD EPYC)."]}